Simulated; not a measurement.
{"formula": "CuScS2", "space_group": "Pnma", "property": "electric field gradients and quadrupole couplings", "method": {"name": "r²SCAN", "program": "dft", "known_error": "In our tests on 74 crystals, 83 quadrupole couplings of various elements lay typically 10% from the measured ones, and within 25% four times in five, though small ones can be far off."}, "notes": ["The gradients are for atoms at rest. Vzz is the tensor's principal value of largest size. A coupling is the size of eQVzz/h, for the isotope's tabulated quadrupole moment Q (Stone, IAEA, INDC(NDS)-0833, 2021). A site's number counts its element's sites in the structure's order.", "The remaining notes are on the crystal's structure and ground state.", "r²SCAN puts Cu's and Ag's filled d levels too high, so such a compound's gap is typically 0.6 to 1.1 eV too narrow, and can close."], "caution": "The crystal's structure or ground state is in some doubt; see the notes after the results.", "values": {"sites": {"Cu": {"Vzz_1e21_V_per_m2": -3.1, "asymmetry": 0.3, "Vzz_axis": "towards a neighbouring S", "isotope": "63Cu", "quadrupole_coupling_size_MHz": 16.5, "highest_NQR_line_MHz": 8.38}, "Sc": {"Vzz_1e21_V_per_m2": 0.35, "asymmetry": 0.51, "isotope": "45Sc", "quadrupole_coupling_size_MHz": 1.85, "highest_NQR_line_MHz": 0.386}, "S1": {"Vzz_1e21_V_per_m2": -4.55, "asymmetry": 0.23, "isotope": "33S", "quadrupole_coupling_size_MHz": 7.63, "highest_NQR_line_MHz": 3.85}, "S2": {"Vzz_1e21_V_per_m2": 3.99, "asymmetry": 0.32, "isotope": "33S", "quadrupole_coupling_size_MHz": 6.7, "highest_NQR_line_MHz": 3.41}}}, "structure": {"cell": {"a": 12.73, "b": 3.758, "c": 6.075}, "sites": [["Cu", "4c", 0.0506, 0.25, 0.1165], ["Sc", "4c", 0.3668, 0.25, -0.0073], ["S", "4c", 0.0413, 0.25, 0.7354], ["S", "4c", 0.212, 0.25, 0.271]], "relaxed_in": "r²SCAN", "starting_structure": "a guess, made by putting other elements into another crystal's structure, and relaxing or resizing it with learned potentials"}, "ground_state": {"method": "r²SCAN", "program": "dft", "energy_above_hull_meV_per_atom": 12, "magnetic_order": "none"}, "notes_on_the_results": {"notes": ["By Löwdin's projections, Cu's d orbitals hold 9.78 electrons, and dxy + dx²−y² − (dxz + dyz)/2 − dz² is +0.01, with z along the axis of Vzz. These counts move charge from anions to cations, so they compare only between sites with like neighbours, and to about 0.03 electron. A positive imbalance makes Vzz more positive, but uneven p orbitals, which aren't counted, often outweigh it.", "The remaining notes are on the crystal's structure and ground state.", "The crystal lies 12 meV per atom above another structure of this formula, a measured one (COD 1527295) in space group P3m1."]}, "run_times": {"this_property": ["r²SCAN single point with electric field gradients (16 atoms, 120 k-points): 23 s on 4 vCPUs (AMD EPYC).", "r²SCAN single point (16 atoms, 120 k-points): 29 s on 4 vCPUs (AMD EPYC).", "Together these used 3.5 vCPU-minutes."]}}